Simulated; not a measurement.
{"film": "organosilicate glass (SiCOH) with CH₂ as a quarter of its bridges", "guest": "Cd", "charge": "0", "method": "Plane-wave PAW DFT in our DFT code, at Γ, in fixed periodic cells with one added atom of the guest. Many starts were proposed by a learned potential, and r²SCAN found every structure here, with a cutoff of 330 eV, coarse grids and a held total spin. Energies are single points at those structures, with a free spin and the program's search for lower electronic states, in r²SCAN, r²SCAN+rVV10 and PBEsol at 570 eV, and in HSE06 and DD-PBE0 at 510 eV. (The cutoffs are smooth, and the program's warnings quote their upper ends, 10% higher.) Another method may prefer another site, spin or path than r²SCAN's. DD-PBE0 is PBE0 with 1/ε∞ of exact exchange, here 0.44. A full shell with a wide gap was tested for a magnetic state only in r²SCAN. There is no spin–orbit coupling, and no thermal or zero-point term. A cell's highest filled and lowest empty Kohn–Sham levels are given where they lie at the guest, shifted for its images, which can put them outside the gap.", "cells": "The film is modelled by 5 periodic cells, with no surface, which were chosen from 12 for a low energy and a wide gap. Each was built from chosen groups, with no dangling bond, by Wooten, Winer and Weaire's bond switching on our own rough springs, at a chosen 1.75 g/cm³, so its chemistry is assumed, and a deposited film has more defects. The learned potential PET-MAD-S 1.6 then relaxed each, with or without a brief anneal, and kept whichever of 50 or more local disturbances lowered it, and r²SCAN+rVV10 relaxed it to zero stress. This record uses 3 of them.", "check_against_measurements": "This film and charge haven't been checked. In the method's main check, which it missed, singly charged ions' barriers in SiO₂ and As₂Se₃ were about a quarter too low. Six looser comparisons were from 56% too low to 31% too high, and four disputed or doubtful measurements were missed by factors of 2 to 9.", "known_errors": "Cells' barriers scatter by a median 21% of their mean. A missed chain leaves a barrier too high, and a missed site too low. Searched twice as hard from another seed, 11 barriers under 2.8 eV moved by a mean of 7% (37% at worst). Higher ones are usually too high: 11 moved by a mean of 12% (39% at worst), mostly downwards. The RPA, at r²SCAN's structures, differed from 113 full shells' barriers by a mean of 4%, and VASP's r²SCAN from 14 barriers by 1%. In cells four times as large, 9 barriers at charge +1 moved by a mean of 1.4%, and 3 other saddles weren't found again. Real films have rarer and deeper traps, and other defects, than a few small cells do.", "film_alone": {"atoms_in_a_cell": {"Si": 32, "C": 16, "O": 48, "H": 32}, "density_g_per_cm3": 1.85, "r²SCAN_permittivity_at_Γ_as_a_median_of_three_cells": {"static": 3.51, "optical": 2.25}, "gap_at_Γ_eV": {"r²SCAN": 5.6, "r²SCAN+rVV10": 5.43, "PBEsol": 5.04, "HSE06": 6.34, "DD-PBE0": 8.67}}, "definitions": "A cell's barrier is the highest top on the lowest chain of hops found that takes the guest from its lowest site to a site at least 10 Å away, and counts from the lowest site. The search, in r²SCAN, pulled the guest from the low sites in many directions, ran elastic bands between some of them, converged the saddles that mattered, and relaxed to both sides of each. The other methods were run only at the first site and r²SCAN's one or two highest tops, so they can miss their own highest. It's that atom's own barrier, with no field and no other defect. The charge is the whole cell's, and the barrier has no correction for its images. The film's strain energy is that of its atoms as they stand, with the guest taken away, over the untouched film. Its lasting change compares the last site with the first, each emptied and relaxed. Two of the film's atoms count as bonded up to 0.33 Å over their covalent radii's sum, unless both are Si, Ge, B or P and they share two or more N, O or C neighbours. A bond is listed as broken or made only if their distance also changes by over 0.5 Å, and a metal's contacts with metals, Si or Ge aren't listed.", "this_charge's_mean_energy_over_the_stablest_at_mid-gap_eV": {"r²SCAN": 0.0, "HSE06": 0.0}, "mean_barrier_eV": {"r²SCAN": 1.03, "r²SCAN+rVV10": 0.98, "PBEsol": 0.91, "HSE06": 1.2, "DD-PBE0": 1.16}, "methods_spread_percent_of_r²SCAN's": 28, "methods_agree_on_the_cells'_order": true, "rates": {"about": "log₁₀ of the rate a second of such a move, from each method's mean barrier, with an assumed prefactor of 10¹³ a second, no field, and the film and the charge unchanged. An error of 0.2 eV is 1.5 powers of ten at 400 °C.", "100 °C": {"r²SCAN": -0.9, "r²SCAN+rVV10": -0.2, "PBEsol": 0.7, "HSE06": -3.2, "DD-PBE0": -2.7, "r²SCAN's_slowest_and_fastest_cells": [-6.5, 2.1]}, "400 °C": {"r²SCAN": 5.3, "r²SCAN+rVV10": 5.7, "PBEsol": 6.2, "HSE06": 4.0, "DD-PBE0": 4.3, "r²SCAN's_slowest_and_fastest_cells": [2.2, 7.0]}}, "by_cell": {"cell 1": {"search": "183 pulls and 19 bands met 29 sites and 9 converged saddles, in 6,728 force calls, of which the last 3,829 gained little or nothing.", "barrier_eV": {"r²SCAN": 1.45, "r²SCAN+rVV10": 1.36, "PBEsol": 1.26, "HSE06": 1.65, "DD-PBE0": 1.6}, "r²SCAN": {"lowest_site": {"film's_bonds_changed": "none", "neighbours_Å": "none (the nearest is O at 3.56)", "guest's_Bader_charge_e": 0.07, "cell's_moment_μB": 0, "highest_filled_level": {"over_the_film's_valence_edge_eV": 1.57, "share_on_the_guest": 0.83}, "film's_strain_energy_eV": 0.0, "atoms_within_3.6_Å_of_the_guest_xyz": "O 3.01 -1.16 -1.52"}, "highest_top": {"distance_from_the_lowest_site_Å": 8.1, "film's_bonds_changed_since_then": "none", "neighbours_Å": "none (the nearest is H at 2.56)", "guest's_Bader_charge_e": 0.13, "cell's_moment_μB": 0, "highest_filled_level": {"over_the_film's_valence_edge_eV": 1.97, "share_on_the_guest": 0.59}, "film's_strain_energy_eV": 0.94, "atoms_within_3.6_Å_of_the_guest_xyz": "H -1.26 -0.16 2.22; H 1.29 -1.82 1.43; H -0.61 -0.89 -2.53; H 2.73 -0.82 -0.22; O -0.16 1.70 -2.30; O 2.14 1.91 -0.95; C -1.83 -1.09 2.19; Si 1.43 1.51 -2.36; O -3.00 -0.77 -0.64; O 1.87 -0.03 -2.64; Si -3.21 -1.03 0.95; C 1.03 -2.58 2.17; H 0.95 3.26 1.05"}, "hops": [{"top_eV": 1.45, "neighbours_at_the_top_Å": "none (the nearest is H at 2.56)", "next_site_eV": 0.02, "neighbours_there_Å": "none (the nearest is H at 2.89)", "guest_moves_Å": 12.0, "film's_largest_move_Å": 0.2, "lesser_sites_passed": 3}], "film's_bonds_changed_at_the_end": "none", "lasting_change_in_the_film_eV": 0.0}}, "cell 2": {"search": "118 pulls and 13 bands met 20 sites and 5 converged saddles, in 3,328 force calls, until nothing was left to try.", "barrier_eV": {"r²SCAN": 0.8, "r²SCAN+rVV10": 0.79, "PBEsol": 0.75, "HSE06": 0.87, "DD-PBE0": 0.81}, "r²SCAN": {"lowest_site": {"film's_bonds_changed": "none", "neighbours_Å": "none (the nearest is H at 2.85)", "guest's_Bader_charge_e": 0.11, "cell's_moment_μB": 0, "highest_filled_level": {"over_the_film's_valence_edge_eV": 1.57, "share_on_the_guest": 0.68}, "film's_strain_energy_eV": 0.01, "atoms_within_3.6_Å_of_the_guest_xyz": "H 1.17 1.63 2.02; H 0.58 -2.86 -0.11; O 1.82 1.74 -1.87; H -1.87 -2.37 0.86; H -1.49 -1.62 2.39; O -2.43 2.22 -0.23; H 1.73 -0.72 -2.88; O -3.19 -0.04 -1.39; O 3.05 -1.87 0.13"}, "highest_top": {"distance_from_the_lowest_site_Å": 10.6, "film's_bonds_changed_since_then": "none", "neighbours_Å": "O 2.65", "guest's_Bader_charge_e": 0.12, "cell's_moment_μB": 0, "highest_filled_level": {"over_the_film's_valence_edge_eV": 2.54, "share_on_the_guest": 0.63}, "film's_strain_energy_eV": 0.23, "atoms_within_3.6_Å_of_the_guest_xyz": "H -0.08 0.34 2.46; H -0.29 -1.37 2.20; O -0.56 -0.54 -2.54; O 1.58 2.48 -0.29; O 1.55 1.01 -2.35; C -0.46 -0.57 2.93; Si 0.69 0.09 -3.34; Si -1.53 -1.83 -2.68; Si 1.63 2.57 -1.91"}, "hops": [{"top_eV": 0.69, "neighbours_at_the_top_Å": "H 2.27", "next_site_eV": 0.04, "neighbours_there_Å": "none (the nearest is H at 2.69)", "guest_moves_Å": 5.2, "film's_largest_move_Å": 0.2}, {"top_eV": 0.8, "neighbours_at_the_top_Å": "O 2.65", "next_site_eV": 0.38, "neighbours_there_Å": "none (the nearest is H at 2.54)", "guest_moves_Å": 7.5, "film's_largest_move_Å": 0.1, "lesser_sites_passed": 2}], "film's_bonds_changed_at_the_end": "none", "lasting_change_in_the_film_eV": 0.0}}, "cell 3": {"search": "35 pulls and 9 bands met 26 sites and 3 converged saddles, in 1,607 force calls, until nothing was left to try.", "barrier_eV": {"r²SCAN": 0.85, "r²SCAN+rVV10": 0.78, "PBEsol": 0.71, "HSE06": 1.07, "DD-PBE0": 1.07}, "r²SCAN": {"lowest_site": {"film's_bonds_changed": "none", "neighbours_Å": "none (the nearest is H at 3.36)", "guest's_Bader_charge_e": 0.07, "cell's_moment_μB": 0, "highest_filled_level": {"over_the_film's_valence_edge_eV": 0.9, "share_on_the_guest": 0.78}, "film's_strain_energy_eV": 0.0, "atoms_within_3.6_Å_of_the_guest_xyz": "H 1.29 0.02 -3.10; H 2.59 0.77 -2.16; H -1.84 -1.67 2.51"}, "highest_top": {"distance_from_the_lowest_site_Å": 3.7, "film's_bonds_changed_since_then": "none", "neighbours_Å": "none (the nearest is H at 2.39)", "guest's_Bader_charge_e": 0.11, "cell's_moment_μB": 0, "highest_filled_level": {"over_the_film's_valence_edge_eV": 2.0, "share_on_the_guest": 0.63}, "film's_strain_energy_eV": 0.3, "atoms_within_3.6_Å_of_the_guest_xyz": "H 2.05 0.14 1.22; H -0.68 -2.46 0.96; O -2.31 1.43 -0.71; O -2.52 -1.26 -0.92; C 3.05 0.25 0.78; Si -2.94 0.19 -1.54; O -0.37 3.20 -0.89; O 2.14 2.55 -0.75; H -3.00 -1.00 1.32; H 2.18 -2.52 -0.85; O 2.73 0.28 -2.08; Si 3.12 1.25 -0.80; C -1.12 -3.34 0.47; Si -1.96 -2.80 -1.09"}, "hops": [{"top_eV": 0.85, "top_is": "the highest point of a pull or a band, as no saddle converged", "neighbours_at_the_top_Å": "none (the nearest is H at 2.39)", "next_site_eV": 0.0, "neighbours_there_Å": "none (the nearest is H at 3.36)", "guest_moves_Å": 12.0, "film's_largest_move_Å": 0.0}], "film's_bonds_changed_at_the_end": "none", "lasting_change_in_the_film_eV": 0.0}}}, "doubts": ["Some of these results are doubtful; see the notes after them."], "notes_on_the_results": {"doubts": ["The highest top in cell 3 is the highest point of a pull or a band, as no saddle converged, so it's rough, and more often too high than too low."]}, "run_times": ["further relaxations at one charge, in r²SCAN at the searches' cutoff, in our DFT code, 3 runs (129 atoms): 2,382 to 2,587 s each on 8 vCPUs (Intel Xeon).", "a stretch of the search for hops, in r²SCAN at the searches' cutoff, in our DFT code, 4 runs (129 atoms): 1,727 to 7,369 s each on 16 vCPUs (AMD EPYC, Intel Xeon).", "single points in r²SCAN, with the search for lower states, in our DFT code, 6 runs (128 to 129 atoms): 76 to 643 s each on 8 vCPUs (AMD EPYC, AMD EPYC 9755, Intel Xeon).", "single points in r²SCAN, then r²SCAN+rVV10, then PBEsol, with the search for lower states, in our DFT code, 7 runs (129 atoms): 88 to 260 s each on 8 vCPUs (AMD EPYC, AMD EPYC 9755, Intel Xeon).", "single points in HSE06, then DD-PBE0, with the search for lower states, in our DFT code, 7 runs (129 atoms): 15 to 30 s each on one H100.", "relaxations of the film with the guest taken out, in r²SCAN at the searches' cutoff, in our DFT code, 3 runs (128 atoms): 52 to 101 s each on 4 vCPUs (AMD EPYC, Intel Xeon).", "bands that could complete a lower chain, in r²SCAN at the searches' cutoff, in our DFT code (129 atoms): 18 s on one H100."]}